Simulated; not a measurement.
{"formula": "CaCuScTe3", "space_group": "Pnma", "property": "Bader charges", "method": {"name": "r²SCAN+rVV10, with Bader's analysis of the density", "program": "our DFT code", "known_error": "In our tests on over 100 crystals, our DFT code's and VASP's mean charges of an element differed by 0.01 e in the median, and by about 0.3 e at most, in perchlorates, where our DFT code's match a calculation with all the electrons."}, "notes": ["Sites are numbered by element in the order of the structure's list, and are given only where an element's atoms differ by 0.05 e or more.", "A Bader charge is not an oxidation state: in a salt it's usually smaller, and in an alloy it also counts how the atoms share the space.", "Our own script averages the atoms' charges, and gives any maximum of the density on a bond between two like atoms of a non-metal or metalloid to those atoms.", "The values leave out spin–orbit coupling.", "The remaining notes are on the crystal's structure and ground state.", "The ground state's band edges weren't searched for again with spin–orbit coupling, so its gap with that may be too wide. The ground state's two gaps alone don't show whether spin–orbit coupling has inverted the bands.", "r²SCAN+rVV10 puts Cu's and Ag's filled d levels too high, so such a compound's gap is typically 0.6 to 1.1 eV too narrow, and can close.", "With spin–orbit coupling a gap in r²SCAN+rVV10 is usually too narrow, unless the bands are inverted, so it needn't be nearer the real one than the gap without."], "values": {"mean_charges_e": {"Ca": 1.48, "Cu": 0.13, "Sc": 1.69, "Te": -1.1}, "charges_of_unlike_sites_e": {"Te1": -1.08, "Te2": -1.06, "Te3": -1.16}, "mean_basin_volumes_Å3": {"Ca": 15.0, "Cu": 15.3, "Sc": 11.8, "Te": 38.5}}, "structure": {"cell": {"a": 10.898, "b": 4.144, "c": 13.948}, "sites": [["Ca", "4c", 0.228, 0.25, 0.0105], ["Cu", "4c", 0.2598, 0.25, 0.7224], ["Sc", "4c", 0.478, 0.25, 0.2461], ["Te", "4c", 0.0776, 0.25, 0.6059], ["Te", "4c", 0.2322, 0.25, 0.3353], ["Te", "4c", 0.4553, 0.25, 0.6138]], "relaxed_in": "r²SCAN+rVV10", "starting_structure": "a calculated one from the Open Quantum Materials Database"}, "ground_state": {"method": "r²SCAN+rVV10", "program": "our DFT code", "energy_above_hull_meV_per_atom": 21, "magnetic_order": "none"}, "run_times": {"this_property": ["Our DFT code, r²SCAN+rVV10 single point with Bader charges (24 atoms, 72 k-points): 62 s on 16 vCPUs (Intel Xeon)."]}}